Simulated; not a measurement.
{"formula": "C24H40O2", "space_group": "P-1", "property": "band gap under pressure", "method": {"name": "r²SCAN+rVV10, from cells of slightly less and more volume with the shape and atoms relaxed, at 0 K", "program": "dft", "known_error": "In our tests of r²SCAN on nine mostly stiff crystals without moments, the gap's dE/d ln V was on average 1.0 eV from the measured one and its dE/dP 7 meV per GPa, though a soft crystal's error per GPa can be many times that."}, "notes": ["Its molecules, chains or layers are only weakly bound to one another, so the modulus, and any slope per GPa, is rough.", "The remaining notes are on the crystal's structure and ground state.", "In a crystal of molecules, the gap in r²SCAN+rVV10 was typically 35 to 45% narrower than by G₀W₀ in our tests."], "caution": "Some of these results are doubtful; see the notes after them.", "structure": {"cell": {"a": 5.653, "b": 9.125, "c": 10.093, "alpha": 97.13, "beta": 96.29, "gamma": 100.02}, "sites": [["C", "2i", 0.0115, 0.2793, 0.1384], ["C", "2i", 0.0634, 0.5695, 0.8863], ["C", "2i", 0.0834, 0.8613, 0.3873], ["C", "2i", 0.1187, 0.4755, 0.7575], ["C", "2i", 0.1145, 0.6335, 0.2333], ["C", "2i", 0.1278, 0.2128, 0.0204], ["C", "2i", 0.1326, 0.5635, 0.1104], ["C", "2i", 0.2147, 0.8311, 0.8425], ["C", "2i", 0.199, 0.3002, 0.2644], ["C", "2i", 0.2551, 0.7646, 0.3303], ["C", "2i", 0.3871, 0.7047, 0.4475], ["C", "2i", 0.4409, 0.8604, 0.2616], ["H", "2i", 0.0134, 0.0919, 0.6919], ["H", "2i", -0.0005, 0.1802, 0.9284], ["H", "2i", 0.051, 0.204, 0.5621], ["H", "2i", 0.1351, 0.5314, 0.6682], ["H", "2i", 0.1351, 0.3472, 0.3557], ["H", "2i", 0.1674, 0.9397, 0.8284], ["H", "2i", 0.1861, 0.9549, 0.461], ["H", "2i", 0.1917, 0.1121, 0.0459], ["H", "2i", 0.2804, 0.4278, 0.7806], ["H", "2i", 0.2382, 0.1899, 0.2798], ["H", "2i", 0.2935, 0.7906, 0.754], ["H", "2i", 0.2838, 0.2921, 0.0005], ["H", "2i", 0.2584, 0.6337, 0.497], ["H", "2i", 0.3533, 0.8487, 0.9301], ["H", "2i", 0.3687, 0.3722, 0.2525], ["H", "2i", 0.3532, 0.9118, 0.1824], ["H", "2i", 0.439, 0.2067, 0.7842], ["H", "2i", 0.4853, 0.7982, 0.5228], ["H", "2i", 0.4477, 0.0491, 0.6647], ["H", "2i", 0.5165, 0.6377, 0.4124], ["O", "2i", 0.2507, 0.5967, 1.0046]], "relaxed_in": "r²SCAN+rVV10", "starting_structure": "a measured one from the Crystallography Open Database"}, "values": {"gap_slope_with_pressure_meV_per_GPa": 3.0, "gap_slope_with_log_volume_eV": -0.04, "least_direct_gap_slope_with_log_volume_eV": -0.04, "hydrostatic_bulk_modulus_GPa": 11.7}, "ground_state": {"method": "r²SCAN+rVV10", "program": "dft", "energy_above_hull_meV_per_atom": 135, "band_gap_eV": 4.4, "magnetic_order": "none"}, "notes_on_the_results": {"notes": ["With 2% less and more volume (steps of 0.02 in ln V), and the shape and atoms relaxed, the pressure changes by +0.26 and −0.21 GPa, which is a bulk modulus of 11.7 GPa. Each 1% of volume changes a by 0.43%, b by 0.37% and c by 0.25%, and the angles too.", "The r²SCAN+rVV10 gap changes by +1 meV when squeezed and by 0 meV when stretched, so dE/d ln V is −0.04 eV and dE/dP is 3.0 meV per GPa.", "The gap stays direct, so the least direct gap has nearly the same slope.", "A slope of under 1 eV in the volume is within the method's error, so even its sign is unsure.", "The remaining notes are on the crystal's structure and ground state.", "Its volume ends 6% smaller than in the measured structure from which it began. The calculation leaves out thermal and zero-point expansion."]}, "run_times": {"this_property": ["r²SCAN+rVV10 relaxation in a fixed cell, 11 runs (66 atoms, 84 k-points): from 12 s (1 step) to 2.9 min (11 steps) on 16 vCPUs, summing to 14 min.", "r²SCAN+rVV10 single point with band energies, 3 runs (66 atoms, 20 k-points): from 11 s (bands at 81 k-points) to 22 s (bands at 80 k-points) on 16 vCPUs, summing to 46 s.", "Together these used 4.0 vCPU-hours."]}}